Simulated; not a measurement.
{"formula": "NbVO5", "space_group": "Pnma", "property": "phonon spectrum", "method": {"name": "harmonic phonons by finite displacements in r²SCAN", "program": "Our DFT code for the forces and phonopy 4.13 for the interpolation, with our own scripts for the force constants and sums", "known_error": "In our tests of r²SCAN, 11 of 136 crystals with a measured structure had an imaginary mode, and in 7 crystals whose lowest mode was at 20i to 73i cm⁻¹, VASP's lay within 9 cm⁻¹ of it."}, "notes": ["The force constants are from frozen waves at 8 distinct wavevectors, on a superlattice that is at least 11 Å across.", "The LO–TO splitting is from Born charges and ε∞ found by perturbation theory in our DFT code with r²SCAN.", "The optical frequencies at Γ are without the shift of the longitudinal modes.", "The zone's boundary is listed only where a wave doubles the cell.", "The dispersion's lines are in the reciprocal axes of the conventional cell, and run from Γ up to the wave that doubles the primitive cell. A point with * is interpolated, which is least sure for the lowest branches, and can make a real mode imaginary. At ζ = 0 the longitudinal modes have their shift for that direction.", "A negative frequency is an imaginary one.", "Wavevectors q are in the reciprocal axes of the conventional cell.", "The remaining notes are on the crystal's structure and ground state.", "In our tests on thirteen oxides of pentavalent V, the gap in r²SCAN was from 13% narrower than the measured one to 30% wider, and more often wider."], "caution": "Some of these results are doubtful; see the notes after them.", "values": {"has_imaginary_modes": true, "most_imaginary_frequency_cm-1": -38, "most_imaginary_at": "Γ", "highest_frequency_cm-1": 1049, "optical_frequencies_at_gamma_cm-1": [-38, -27, 22, 52, 62, 68, 76, 77, 85, 88, 107, 122, 133, 146, 151, 153, 162, 169, 175, 180, 181, 192, 199, 212, 215, 218, 233, 242, 257, 260, 260, 262, 268, 285, 299, 299, 302, 307, 312, 314, 318, 320, 332, 333, 348, 354, 355, 359, 366, 368, 370, 377, 378, 381, 383, 390, 397, 406, 413, 427, 431, 521, 523, 636, 643, 692, 697, 711, 742, 755, 763, 768, 777, 780, 956, 960, 972, 1003, 1029, 1038, 1046], "highest_longitudinal_frequency_at_gamma_cm-1": 1049, "frequencies_at_zone_boundary_cm-1": {"q = (1/2, 0, 1/2)": [-34, -34, 37, 37, 60, 60, 64, 64, 85, 85, 93, 93, 97, 97, 101, 101, 154, 154, 161, 161, 184, 184, 184, 184, 218, 218, 220, 220, 230, 230, 240, 240, 248, 248, 254, 254, 291, 291, 301, 301, 310, 310, 320, 320, 336, 336, 337, 337, 357, 357, 369, 369, 374, 374, 377, 377, 386, 386, 402, 402, 418, 418, 431, 431, 524, 524, 658, 658, 700, 700, 733, 733, 765, 765, 777, 777, 955, 955, 964, 964, 1031, 1031, 1039, 1039], "q = (0, 0, 1/2)": [-33, -33, 44, 44, 54, 54, 75, 75, 83, 83, 86, 86, 93, 93, 107, 107, 147, 147, 159, 159, 174, 174, 192, 192, 211, 211, 218, 218, 234, 234, 240, 240, 244, 244, 260, 260, 287, 287, 307, 307, 314, 314, 317, 317, 340, 340, 347, 347, 363, 363, 364, 364, 374, 374, 381, 381, 382, 382, 393, 393, 416, 416, 434, 434, 524, 524, 658, 658, 695, 695, 736, 736, 765, 765, 777, 777, 956, 956, 964, 964, 1031, 1031, 1040, 1040], "q = (1/2, 0, 0)": [-31, -31, 39, 39, 50, 50, 51, 51, 78, 78, 86, 86, 93, 93, 116, 116, 152, 152, 158, 158, 172, 172, 176, 176, 196, 196, 213, 213, 233, 233, 256, 256, 272, 272, 282, 282, 289, 289, 291, 291, 305, 305, 326, 326, 344, 344, 347, 347, 360, 360, 362, 362, 375, 375, 378, 378, 380, 380, 402, 402, 402, 402, 445, 445, 522, 522, 649, 649, 703, 703, 749, 749, 765, 765, 779, 779, 955, 955, 979, 979, 1018, 1018, 1045, 1045], "q = (0, 1/2, 1/2)": [54, 54, 63, 63, 68, 68, 81, 81, 116, 116, 135, 135, 143, 143, 152, 152, 163, 163, 173, 173, 183, 183, 187, 187, 192, 192, 231, 231, 242, 242, 250, 250, 265, 265, 272, 272, 291, 291, 298, 298, 304, 304, 304, 304, 325, 325, 331, 331, 341, 341, 355, 355, 368, 368, 370, 370, 375, 375, 389, 389, 396, 396, 413, 413, 607, 607, 620, 620, 695, 695, 725, 725, 766, 766, 766, 766, 965, 965, 966, 966, 1036, 1036, 1036, 1036], "q = (1/2, 1/2, 0)": [61, 61, 61, 61, 85, 85, 85, 85, 118, 118, 118, 118, 149, 149, 149, 149, 167, 167, 167, 167, 204, 204, 204, 204, 226, 226, 226, 226, 247, 247, 247, 247, 266, 266, 266, 266, 276, 276, 276, 276, 300, 300, 300, 300, 328, 328, 328, 328, 350, 350, 350, 350, 374, 374, 374, 374, 388, 388, 388, 388, 414, 414, 414, 414, 624, 624, 624, 624, 717, 717, 717, 717, 760, 760, 760, 760, 967, 967, 967, 967, 1038, 1038, 1038, 1038], "q = (0, 1/2, 0)": [64, 64, 67, 67, 73, 73, 98, 98, 114, 114, 125, 125, 150, 150, 150, 150, 158, 158, 178, 178, 194, 194, 201, 201, 209, 209, 229, 229, 238, 238, 252, 252, 262, 262, 271, 271, 282, 282, 294, 294, 298, 298, 300, 300, 318, 318, 325, 325, 351, 351, 358, 358, 367, 367, 381, 381, 383, 383, 392, 392, 399, 399, 422, 422, 609, 609, 647, 647, 693, 693, 736, 736, 756, 756, 763, 763, 965, 965, 969, 969, 1037, 1037, 1039, 1039], "q = (1/2, 1/2, 1/2)": [66, 66, 66, 66, 80, 80, 80, 80, 122, 122, 122, 122, 140, 140, 140, 140, 163, 163, 163, 163, 196, 196, 196, 196, 222, 222, 222, 222, 243, 243, 243, 243, 267, 267, 267, 267, 296, 296, 296, 296, 307, 307, 307, 307, 327, 327, 327, 327, 344, 344, 344, 344, 370, 370, 370, 370, 379, 379, 379, 379, 410, 410, 410, 410, 613, 613, 613, 613, 710, 710, 710, 710, 766, 766, 766, 766, 965, 965, 965, 965, 1036, 1036, 1036, 1036]}, "dispersion_cm-1": {"(ζ, 0, 0)": {"ζ = 0": [-38, -27, 0, 0, 0, 22, 52, 62, 68, 77, 81, 85, 88, 107, 122, 133, 146, 151, 153, 162, 169, 175, 181, 185, 198, 199, 212, 215, 219, 242, 257, 258, 260, 262, 268, 285, 299, 299, 302, 303, 312, 314, 318, 320, 332, 333, 348, 354, 355, 359, 364, 368, 368, 370, 377, 378, 381, 383, 390, 398, 406, 427, 431, 450, 521, 523, 636, 666, 692, 711, 742, 755, 763, 768, 777, 780, 954, 956, 972, 991, 1003, 1029, 1038, 1049], "ζ = 1/4*": [-36, -27, 25, 25, 28, 49, 51, 64, 68, 71, 80, 85, 88, 109, 121, 123, 139, 154, 158, 162, 166, 175, 186, 189, 196, 199, 203, 209, 220, 246, 257, 264, 266, 266, 271, 277, 290, 295, 300, 301, 307, 309, 322, 323, 337, 339, 348, 354, 357, 357, 361, 367, 369, 375, 378, 379, 381, 381, 392, 399, 406, 416, 439, 449, 522, 522, 639, 660, 696, 708, 744, 754, 763, 767, 778, 779, 955, 956, 974, 986, 1009, 1025, 1041, 1048], "ζ = 1/2": [-31, -31, 39, 39, 50, 50, 51, 51, 78, 78, 86, 86, 93, 93, 116, 116, 152, 152, 158, 158, 172, 172, 176, 176, 196, 196, 213, 213, 233, 233, 256, 256, 272, 272, 282, 282, 289, 289, 291, 291, 305, 305, 326, 326, 344, 344, 347, 347, 360, 360, 362, 362, 375, 375, 378, 378, 380, 380, 402, 402, 402, 402, 445, 445, 522, 522, 649, 649, 703, 703, 749, 749, 765, 765, 779, 779, 955, 955, 979, 979, 1018, 1018, 1045, 1045]}, "(0, ζ, 0)": {"ζ = 0": [-38, -7, 0, 0, 0, 22, 62, 68, 76, 77, 85, 88, 107, 122, 133, 146, 151, 153, 162, 169, 169, 180, 181, 192, 199, 212, 215, 219, 233, 242, 257, 260, 260, 260, 268, 285, 299, 299, 302, 306, 307, 313, 314, 318, 320, 332, 333, 348, 354, 355, 359, 366, 368, 370, 377, 378, 382, 383, 390, 397, 406, 413, 427, 431, 523, 632, 636, 643, 692, 697, 711, 742, 755, 768, 777, 780, 956, 960, 972, 1002, 1003, 1029, 1038, 1046], "ζ = 1/4*": [44, 51, 51, 60, 81, 85, 94, 96, 98, 101, 104, 119, 127, 132, 132, 134, 166, 168, 173, 181, 187, 189, 199, 199, 204, 213, 217, 218, 228, 233, 233, 249, 255, 259, 262, 277, 277, 286, 287, 287, 304, 319, 320, 322, 327, 337, 338, 340, 346, 354, 361, 362, 363, 370, 372, 378, 378, 380, 389, 397, 408, 409, 420, 427, 559, 629, 639, 645, 692, 695, 717, 741, 757, 758, 773, 774, 960, 961, 970, 985, 1020, 1027, 1045, 1046], "ζ = 1/2": [64, 64, 67, 67, 73, 73, 98, 98, 114, 114, 125, 125, 150, 150, 150, 150, 158, 158, 178, 178, 194, 194, 201, 201, 209, 209, 229, 229, 238, 238, 252, 252, 262, 262, 271, 271, 282, 282, 294, 294, 298, 298, 300, 300, 318, 318, 325, 325, 351, 351, 358, 358, 367, 367, 381, 381, 383, 383, 392, 392, 399, 399, 422, 422, 609, 609, 647, 647, 693, 693, 736, 736, 756, 756, 763, 763, 965, 965, 969, 969, 1037, 1037, 1039, 1039]}, "(0, 0, ζ)": {"ζ = 0": [-38, -27, 0, 0, 0, 22, 52, 62, 68, 76, 77, 85, 88, 107, 122, 133, 146, 153, 162, 167, 175, 180, 181, 192, 192, 199, 212, 219, 233, 242, 247, 257, 260, 262, 268, 284, 299, 299, 302, 307, 312, 314, 315, 320, 332, 333, 348, 354, 355, 355, 359, 366, 368, 370, 377, 378, 381, 383, 390, 397, 408, 413, 427, 451, 521, 523, 643, 664, 692, 697, 742, 755, 763, 768, 777, 780, 956, 960, 972, 978, 1003, 1029, 1046, 1047], "ζ = 1/4*": [-36, -29, 27, 37, 40, 48, 52, 65, 70, 85, 85, 94, 94, 96, 105, 125, 145, 155, 156, 170, 171, 175, 177, 182, 206, 217, 217, 218, 230, 244, 246, 252, 254, 261, 265, 279, 279, 289, 299, 300, 307, 307, 319, 331, 342, 342, 343, 348, 357, 363, 363, 368, 369, 370, 378, 380, 380, 381, 389, 399, 406, 421, 434, 439, 523, 524, 649, 664, 690, 700, 739, 744, 763, 771, 772, 780, 952, 960, 968, 972, 1015, 1030, 1044, 1046], "ζ = 1/2": [-33, -33, 44, 44, 54, 54, 75, 75, 83, 83, 86, 86, 93, 93, 107, 107, 147, 147, 159, 159, 174, 174, 192, 192, 211, 211, 218, 218, 234, 234, 240, 240, 244, 244, 260, 260, 287, 287, 307, 307, 314, 314, 317, 317, 340, 340, 347, 347, 363, 363, 364, 364, 374, 374, 381, 381, 382, 382, 393, 393, 416, 416, 434, 434, 524, 524, 658, 658, 695, 695, 736, 736, 765, 765, 777, 777, 956, 956, 964, 964, 1031, 1031, 1040, 1040]}}, "density_of_states": {"bin_width_cm-1": 100, "percent_of_modes": [11, 17, 19, 24, 4, 2, 4, 8, 0, 5, 5], "percent_imaginary": 0.3}, "mean_frequency_cm-1": null, "zero_point_energy_meV_per_atom": null, "vibrational_entropy_J_per_K_mol_atoms": null, "isochoric_heat_capacity_J_per_K_mol_atoms": null}, "structure": {"cell": {"a": 11.901, "b": 5.557, "c": 6.983}, "sites": [["Nb", "4c", 0.0588, 0.25, 0.1564], ["V", "4c", 0.346, 0.25, 0.9704], ["O", "4a", 0, 0, 0], ["O", "4c", 0.2045, 0.25, 0.0285], ["O", "4c", 0.4235, 0.25, 0.1773], ["O", "8d", 0.1237, 0.5012, 0.3425]], "relaxed_in": "r²SCAN", "starting_structure": "a calculated one from the Materials Cloud three-dimensional crystals database, as copied in the data set Massive Atomic Diversity"}, "ground_state": {"method": "r²SCAN", "program": "our DFT code", "energy_above_hull_meV_per_atom": 0, "magnetic_order": "none"}, "notes_on_the_results": {"notes": ["There are imaginary modes at 4 of the 8 wavevectors that were calculated. The lowest calculated mode is 38i cm⁻¹ at Γ. It has 53% of its kinetic energy on O and 41% on Nb. O moves furthest. So the crystal would distort at 0 K, unless zero-point motion prevents it. Heat can make such a structure stable, which harmonic phonons can't show.", "The sums over the modes don't count as values, since they need every mode to be real. With every imaginary mode, which is 0.3% of all, taken as a real one of the same size, the sums over the zone give a mean frequency of 380 cm⁻¹, a zero-point energy of 70.7 meV per atom, and at 298 K an entropy of 20.8 and a heat capacity of 18.6 J/(K·mol of atoms). The lowest gap in the spectrum runs from 451 to 521 cm⁻¹."]}, "run_times": {"this_property": ["Our DFT code, r²SCAN single point (28 atoms, 64 k-points): 29 s on 4 vCPUs (AMD EPYC).", "Our DFT code, r²SCAN single point, 112 runs: from 18 s (28 atoms, 64 k-points) to 51 s (56 atoms, 32 k-points) on 16 vCPUs (AMD EPYC), summing to 71 min.", "Our DFT code, r²SCAN DFPT permittivity and Born charges with their ground state (28 atoms, 36 k-points, further k-points of its own for the field's response): 4.5 min on 4 vCPUs (AMD EPYC 7R43).", "phonopy, phonon spectrum and thermal properties from given force constants (28 atoms): 13 s on 4 vCPUs (Intel Xeon).", "phonopy, phonon density of states from given force constants (28 atoms): 2 s on 4 vCPUs (Intel Xeon).", "phonopy, phonon dispersion from given force constants (28 atoms): 2 s on 4 vCPUs (Intel Xeon).", "Together these used 19 vCPU-hours."]}}